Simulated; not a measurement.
{"material": "HfO2 with Mg on 3.12% of the cation sites and compensating vacancies on 1.56% of the O sites, as a (001) film at -3% biaxial strain", "series": ["Fluorite oxides with 1 Mg on cation sites and 1 anion vacancy, in a cell of 32 formula units, as a (001) film at -3% strain: the host changes", "HfO2 with 1 X on cation sites and 1 anion vacancy, in a cell of 32 formula units, as a (001) film at -3% strain: the element X changes", "HfO2 with 1 Mg on cation sites and 1 anion vacancy, in a cell of 32 formula units, as a (001) film: the strain changes"], "method": "Plane-wave PAW DFT in our DFT code, with static nuclei, in a neutral periodic cell of 32 formula units, Hf31MgO63. Structures were searched with the learned potential PET-MAD, which also proposed the steps, and relaxed on r²SCAN+rVV10's forces at the k-point (¼, ¼, ¼). Values in r²SCAN, PBEsol and LDA are each relaxed again in that functional, on its own lattice, and HSE06's are single points on the r²SCAN+rVV10 structures. Energies, gaps and charges are taken on four k-points that include Γ, after a search for lower electronic states, which also tries spin in the main method, and in the others if the gap is narrow. A gap is between the last filled and the first empty level there, a defect's included. The smooth cutoff is centred at 570 eV, or 510 eV in HSE06. The film is a bulk cell with no surfaces, whose plane is held at this strain from the same composition's stress-free polar phase (positive is tensile). It can stretch and shear out of that plane. The polar phase's long axis is a, its polar and spacer layers alternate along b, and its polar axis is c. Space groups are those of the pure oxides. Each phase was tested for a plateau by relaxing its atoms further, towards 0.001 eV/Å, and then its cell if they moved, and any fall of over 0.5 meV per formula unit was kept. The cations are in one fixed quasi-random arrangement. Coordinations are Hoppe's effective ones, with their weighted bond lengths. PET-MAD tried each compensating vacancy or guest anion on each site in turn, separately in each stress-free phase. The search for the tetragonal phase leans against forms in which Hf and Zr lose their eighth bond, and of two searches for a sevenfold phase, one that keeps it whole is preferred to one that half collapses. Each rival phase is clamped to the same plane, in the lowest of the orientations that fit it best. The polar phase has the film's named orientation, and is listed again in its own lowest one, which is the fair match for its rivals. Lattices are in the first one's axes. The orientations that are tried follow the pure phase's shape and symmetry, so with dopants or vacancies an untried one can lie lower. The other methods keep the main one's orientations, which needn't be their lowest, as the functionals differ in how far they favour a denser one. A phase that wasn't found may last in an orientation that fits less well. Two cells' levels are lined up by the mean electrostatic potential at their O atoms. There is no vibrational, surface or interface energy.", "known_errors": ["The checks against measurements give mean differences, for r²SCAN+rVV10 unless another method is named. Our marks were set beforehand. A value's is in brackets, and changes between compositions or stresses have to be within 50% of their size, with 80% going the right way.", "The polar phase's lattice constants, against measured ones of HfO2 with Ce, Y or Zr and of ZrO2: 0.6% off on 16 values (mark 1%). This met our marks.", "The HSE06 gap, against a film of Hf0.5Zr0.5O2: 6% too high on 1 value (mark 10%). This met our marks.", "The tetragonal phase's energy over the monoclinic's at 0 K, against the heats of that change in hot HfO2 and ZrO2: 28% too high on 2 values (mark 30%); the change is 98% off. This missed our marks.", "Whether the dopants with which one lab found a high remanent polarisation (Y, La, Sr, Ba, Nd, Sm and Er) favour polar over monoclinic HfO2, at 6.25%, more than those with a low one (Al, Ga, In, Mg, Co and Ni): 42 of 42 pairs go the right way. This met our marks. The order within either group wasn't tested.", "Which way HfO2's phases move with more Y, Sr, Ba, Mg or Ce, against experiment: 5 of 6 go the right way. This met our marks. The wrong one is Mg's.", "Other dopants weren't checked, nor the effects of vacancies or strain.", "VASP's r²SCAN+rVV10 differs by 6% on 23 energies (of 36 meV per formula unit on average).", "In undoped crystals, on 33 energies (of 47 meV per formula unit on average), the differences from the RPA are 6% for r²SCAN+rVV10, 33% for r²SCAN, 13% for PBEsol, 35% for LDA and 50% for HSE06.", "A doped cell's stress-free phases are searched twice, the second time harder. So a lower form may remain.", "Another quasi-random arrangement of the dopants changed 84 energies between phases by 24% on average, and 28 meV per formula unit at most."], "doubts": ["Some of these results are doubtful; see the notes after them."], "energy_over_the_polar_phase_meV_per_formula_unit": {"monoclinic (P2₁/c)": {"r²SCAN+rVV10": -34.7, "r²SCAN": -50.6, "PBEsol": -48.2, "LDA": -36.9, "HSE06": -54.5, "methods_agree_on_the_sign": "yes"}, "antipolar orthorhombic (Pbca)": {"r²SCAN+rVV10": -91.7, "r²SCAN": -85.4, "PBEsol": -85.1, "LDA": -90.2, "HSE06": -95.0, "methods_agree_on_the_sign": "yes"}, "tetragonal (P4₂/nmc)": {"r²SCAN+rVV10": 23.0, "r²SCAN": 23.5, "PBEsol": 17.5, "LDA": 11.7, "HSE06": 10.8, "methods_agree_on_the_sign": "yes"}, "non-polar orthorhombic (Pbcn)": {"r²SCAN+rVV10": 14.5, "r²SCAN": -28.6, "PBEsol": 13.6, "LDA": 70.4, "HSE06": -59.1, "methods_agree_on_the_sign": "no"}, "best-oriented polar": {"r²SCAN+rVV10": -63.8, "r²SCAN": -61.4, "PBEsol": -60.4, "LDA": -63.4, "HSE06": -72.1, "methods_agree_on_the_sign": "yes"}}, "lowest_of_these": {"r²SCAN+rVV10": "antipolar", "r²SCAN": "antipolar", "PBEsol": "antipolar", "LDA": "antipolar", "HSE06": "antipolar"}, "changes": {"from": "HfO2 with Mg on 3.12% of the cation sites and compensating vacancies on 1.56% of the O sites, as a (001) film at 0% biaxial strain", "the monoclinic (P2₁/c) phase's energy over that of the polar phase in the film's named orientation, in meV per formula unit": {"r²SCAN+rVV10": 4.2, "r²SCAN": 2.3, "PBEsol": 5.1, "LDA": 6.7, "HSE06": 3.1, "methods_agree_on_the_sign": "yes"}, "the antipolar orthorhombic (Pbca) phase's energy over that of the polar phase in the film's named orientation, in meV per formula unit": {"r²SCAN+rVV10": -76.8, "r²SCAN": -74.1, "PBEsol": -72.8, "LDA": -76.2, "HSE06": -83.8, "methods_agree_on_the_sign": "yes"}, "the tetragonal (P4₂/nmc) phase's energy over that of the polar phase in the film's named orientation, in meV per formula unit": {"r²SCAN+rVV10": -38.6, "r²SCAN": -37.1, "PBEsol": -38.3, "LDA": -43.1, "HSE06": -45.5, "methods_agree_on_the_sign": "yes", "note": "In the other case the tetragonal cell has lost many of its eighth bonds."}, "the non-polar orthorhombic (Pbcn) phase's energy over that of the polar phase in the film's named orientation, in meV per formula unit": {"r²SCAN+rVV10": -76.9, "r²SCAN": -79.3, "PBEsol": -72.7, "HSE06": -82.2, "methods_agree_on_the_sign": "yes among these, but there is no value in LDA", "note": "The other case's record lists a doubt on this."}, "the best-oriented polar phase's energy over that of the polar phase in the film's named orientation, in meV per formula unit": {"r²SCAN+rVV10": -63.8, "r²SCAN": -61.4, "PBEsol": -60.4, "LDA": -63.4, "HSE06": -72.1, "methods_agree_on_the_sign": "yes"}, "the polar phase's gap, in eV": {"r²SCAN+rVV10": 0.01, "r²SCAN": 0.01, "PBEsol": -0.02, "LDA": -0.03, "HSE06": 0.0, "methods_agree_on_the_sign": "too close to tell"}, "the polar phase's last filled and first empty levels, in eV": {"HSE06": [0.09, 0.09]}}, "phases": {"polar orthorhombic (Pca2₁)": {"search": "PET-MAD relaxed 17 starts, of which 17 kept this phase, and r²SCAN+rVV10 refined 1.", "r²SCAN+rVV10": {"a_b_c_A": [5.066, 4.865, 5.158], "angles_deg": [89.9, 90.2, 90.0], "volume_per_cation_site_A3": 31.78, "by_element": {"Mg": {"coordination": 5.6, "bond_A": 2.076, "bader_charge_e": 1.76}, "Hf": {"coordination": 6.7, "bond_A": 2.104, "bader_charge_e": 2.72}, "O": {"coordination": 3.4, "bond_A": 2.101, "bader_charge_e": -1.36}}, "mean_anion_shifts_from_fluorite_A": {"tetragonal_along_a": 0.324, "polar_along_c": 0.295, "antipolar_along_c": 0.299}, "mean_stress_in_the_plane_GPa": -15.7, "rms_shift_from_the_pure_phase_A": 0.1}, "r²SCAN": {"a_b_c_A": [5.082, 4.877, 5.17], "angles_deg": [89.9, 90.2, 90.0]}, "PBEsol": {"a_b_c_A": [5.064, 4.865, 5.159], "angles_deg": [89.9, 90.2, 90.0]}, "LDA": {"a_b_c_A": [5.019, 4.826, 5.118], "angles_deg": [89.9, 90.2, 90.0]}, "gap_eV": {"r²SCAN+rVV10": 4.2, "r²SCAN": 4.29, "PBEsol": 3.75, "LDA": 3.7, "HSE06": 5.37}, "lowest_sites_found": [{"what": "anion vacancy", "bonded_sites": ["Hf", "Hf", "Mg"], "nearest_dopant_A": 2.0}]}, "monoclinic (P2₁/c)": {"search": "PET-MAD relaxed 20 starts, of which 20 kept this phase, and r²SCAN+rVV10 refined 4.", "r²SCAN+rVV10": {"a_b_c_A": [5.066, 4.865, 5.378], "angles_deg": [97.8, 90.0, 90.0], "volume_per_cation_site_A3": 32.84, "by_element": {"Mg": {"coordination": 5.7, "bond_A": 2.082, "bader_charge_e": 1.76}, "Hf": {"coordination": 6.5, "bond_A": 2.095, "bader_charge_e": 2.71}, "O": {"coordination": 3.4, "bond_A": 2.095, "bader_charge_e": -1.36}}, "mean_stress_in_the_plane_GPa": -14.8}, "r²SCAN": {"a_b_c_A": [5.082, 4.877, 5.406], "angles_deg": [97.9, 90.0, 90.0]}, "PBEsol": {"a_b_c_A": [5.064, 4.865, 5.391], "angles_deg": [98.0, 90.0, 90.0]}, "LDA": {"a_b_c_A": [5.019, 4.826, 5.337], "angles_deg": [98.1, 90.0, 90.0]}, "gap_eV": {"r²SCAN+rVV10": 4.38, "r²SCAN": 4.48, "PBEsol": 3.93, "LDA": 3.86, "HSE06": 5.56}, "last_filled_and_first_empty_levels'_shifts_from_the_polar_phase_eV": {"HSE06": [-0.06, 0.13]}, "lowest_sites_found": [{"what": "anion vacancy", "bonded_sites": ["Hf", "Hf", "Mg"], "nearest_dopant_A": 2.0}]}, "antipolar orthorhombic (Pbca)": {"search": "PET-MAD relaxed 17 starts, of which 17 kept this phase, and r²SCAN+rVV10 refined 1.", "r²SCAN+rVV10": {"a_b_c_A": [5.066, 4.865, 5.261], "angles_deg": [89.7, 89.8, 90.0], "volume_per_cation_site_A3": 32.41, "by_element": {"Mg": {"coordination": 5.8, "bond_A": 2.118, "bader_charge_e": 1.77}, "Hf": {"coordination": 6.7, "bond_A": 2.122, "bader_charge_e": 2.72}, "O": {"coordination": 3.4, "bond_A": 2.12, "bader_charge_e": -1.37}}, "mean_stress_in_the_plane_GPa": -4.5}, "r²SCAN": {"a_b_c_A": [5.082, 4.877, 5.271], "angles_deg": [89.7, 89.8, 90.0]}, "PBEsol": {"a_b_c_A": [5.064, 4.865, 5.26], "angles_deg": [89.7, 89.8, 90.0]}, "LDA": {"a_b_c_A": [5.019, 4.826, 5.219], "angles_deg": [89.7, 89.8, 90.0]}, "gap_eV": {"r²SCAN+rVV10": 4.3, "r²SCAN": 4.41, "PBEsol": 3.88, "LDA": 3.82, "HSE06": 5.49}, "last_filled_and_first_empty_levels'_shifts_from_the_polar_phase_eV": {"HSE06": [-0.18, -0.06]}, "lowest_sites_found": [{"what": "anion vacancy", "bonded_sites": ["Hf", "Hf", "Mg"], "nearest_dopant_A": 2.0}]}, "tetragonal (P4₂/nmc)": {"search": "PET-MAD relaxed 17 starts, of which 17 kept this phase, and r²SCAN+rVV10 refined 1.", "r²SCAN+rVV10": {"a_b_c_A": [5.066, 4.865, 5.231], "angles_deg": [89.6, 90.7, 90.0], "volume_per_cation_site_A3": 32.23, "by_element": {"Mg": {"coordination": 5.8, "bond_A": 2.105, "bader_charge_e": 1.77}, "Hf": {"coordination": 6.7, "bond_A": 2.117, "bader_charge_e": 2.73}, "O": {"coordination": 3.4, "bond_A": 2.117, "bader_charge_e": -1.37}}, "mean_stress_in_the_plane_GPa": -10.2, "rms_shift_from_the_pure_phase_A": 0.29, "share_of_Hf_and_Zr_with_eight_bonds_of_those_that_vacancies_allow": 0.52}, "r²SCAN": {"a_b_c_A": [5.082, 4.877, 5.253], "angles_deg": [89.7, 90.8, 90.0]}, "PBEsol": {"a_b_c_A": [5.064, 4.865, 5.228], "angles_deg": [89.6, 90.8, 90.0]}, "LDA": {"a_b_c_A": [5.019, 4.826, 5.172], "angles_deg": [89.6, 90.7, 90.0]}, "gap_eV": {"r²SCAN+rVV10": 4.77, "r²SCAN": 4.81, "PBEsol": 4.24, "LDA": 4.21, "HSE06": 5.94}, "last_filled_and_first_empty_levels'_shifts_from_the_polar_phase_eV": {"HSE06": [-0.09, 0.48]}, "lowest_sites_found": [{"what": "anion vacancy", "bonded_sites": ["Hf", "Hf", "Hf", "Mg"], "nearest_dopant_A": 2.0}]}, "non-polar orthorhombic (Pbcn)": {"search": "PET-MAD relaxed 17 starts, of which 17 kept this phase, and r²SCAN+rVV10 refined 1.", "r²SCAN+rVV10": {"a_b_c_A": [5.066, 4.865, 5.786], "angles_deg": [89.8, 89.9, 90.0], "volume_per_cation_site_A3": 35.65, "by_element": {"Mg": {"coordination": 4.9, "bond_A": 2.013, "bader_charge_e": 1.76}, "Hf": {"coordination": 5.7, "bond_A": 2.064, "bader_charge_e": 2.73}, "O": {"coordination": 2.9, "bond_A": 2.063, "bader_charge_e": -1.37}}, "mean_stress_in_the_plane_GPa": -6.5}, "r²SCAN": {"a_b_c_A": [5.082, 4.877, 5.81], "angles_deg": [89.8, 89.9, 90.0]}, "PBEsol": {"a_b_c_A": [5.064, 4.865, 5.793], "angles_deg": [89.8, 89.9, 90.0]}, "LDA": {"a_b_c_A": [5.019, 4.826, 5.72], "angles_deg": [89.7, 89.7, 90.0]}, "gap_eV": {"r²SCAN+rVV10": 4.26, "r²SCAN": 4.35, "PBEsol": 3.95, "LDA": 3.96, "HSE06": 5.47}, "last_filled_and_first_empty_levels'_shifts_from_the_polar_phase_eV": {"HSE06": [-0.37, -0.27]}, "lowest_sites_found": [{"what": "anion vacancy", "bonded_sites": ["Hf", "Hf", "Mg"], "nearest_dopant_A": 2.0}]}, "best-oriented polar": {"search": "PET-MAD relaxed 18 starts, of which 18 kept this phase, and r²SCAN+rVV10 refined 1.", "r²SCAN+rVV10": {"a_b_c_A": [5.066, 4.865, 5.282], "angles_deg": [89.7, 90.1, 90.0], "volume_per_cation_site_A3": 32.54, "by_element": {"Mg": {"coordination": 5.6, "bond_A": 2.098, "bader_charge_e": 1.76}, "Hf": {"coordination": 6.7, "bond_A": 2.118, "bader_charge_e": 2.72}, "O": {"coordination": 3.4, "bond_A": 2.117, "bader_charge_e": -1.37}}, "mean_stress_in_the_plane_GPa": -5.7}, "r²SCAN": {"a_b_c_A": [5.082, 4.877, 5.297], "angles_deg": [89.7, 90.1, 90.0]}, "PBEsol": {"a_b_c_A": [5.064, 4.865, 5.281], "angles_deg": [89.7, 90.1, 90.0]}, "LDA": {"a_b_c_A": [5.019, 4.826, 5.235], "angles_deg": [89.7, 90.1, 90.0]}, "gap_eV": {"r²SCAN+rVV10": 4.2, "r²SCAN": 4.3, "PBEsol": 3.77, "LDA": 3.71, "HSE06": 5.38}, "last_filled_and_first_empty_levels'_shifts_from_the_polar_phase_eV": {"HSE06": [-0.1, -0.09]}}}, "r²SCAN+rVV10_structure_of_the_polar_phase": {"cell_A": [[10.132, 0.0, 0.0], [0.0, 9.73, 0.0], [-0.029, 0.019, 10.316]], "fractional_positions": {"Mg": "0.0246 0.0285 0.0100", "Hf": "0.0185 0.0104 0.4959; 0.9845 0.2377 0.2464; 0.9843 0.2371 0.7492; 0.0158 0.5134 0.0011; 0.0181 0.5065 0.4973; 0.9840 0.7421 0.2522; 0.9899 0.7349 0.7352; 0.2308 0.0118 0.2480; 0.2271 0.0103 0.7533; 0.2655 0.2386 0.9984; 0.2681 0.2381 0.4993; 0.2326 0.5107 0.2482; 0.2342 0.5071 0.7516; 0.2619 0.7467 0.9974; 0.2684 0.7409 0.4995; 0.5194 0.0118 0.9989; 0.5183 0.0107 0.4998; 0.4826 0.2387 0.2496; 0.4831 0.2370 0.7485; 0.5111 0.5063 0.0016; 0.5175 0.5095 0.5021; 0.4800 0.7407 0.2513; 0.4819 0.7406 0.7502; 0.7360 0.0134 0.2462; 0.7377 0.0113 0.7486; 0.7724 0.2359 0.9977; 0.7681 0.2390 0.4992; 0.7333 0.5059 0.2531; 0.7342 0.5090 0.7567; 0.7505 0.7360 0.0124; 0.7655 0.7395 0.5011", "O": "0.1316 0.1530 0.1255; 0.1222 0.1507 0.3741; 0.1292 0.1471 0.6227; 0.1276 0.1592 0.8706; 0.0618 0.4169 0.1829; 0.1878 0.4129 0.4323; 0.0650 0.4129 0.6824; 0.1878 0.4189 0.9395; 0.1268 0.6538 0.1231; 0.1218 0.6485 0.3743; 0.1321 0.6452 0.6213; 0.1153 0.6481 0.8713; 0.0616 0.9167 0.1955; 0.1891 0.9149 0.4344; 0.0629 0.9121 0.6766; 0.1587 0.9057 0.9261; 0.3812 0.1009 0.1224; 0.3720 0.1002 0.3740; 0.3790 0.0991 0.6247; 0.3719 0.0974 0.8746; 0.3143 0.3369 0.1848; 0.4389 0.3346 0.4362; 0.3151 0.3357 0.6830; 0.4368 0.3342 0.9306; 0.3767 0.6030 0.1249; 0.3707 0.6005 0.3754; 0.3805 0.6009 0.6258; 0.3667 0.6043 0.8761; 0.3137 0.8389 0.1804; 0.4379 0.8360 0.4337; 0.3122 0.8358 0.6854; 0.4339 0.8399 0.9334; 0.6298 0.1502 0.1229; 0.6225 0.1483 0.3730; 0.6297 0.1492 0.6235; 0.6237 0.1483 0.8737; 0.5623 0.4130 0.1858; 0.6870 0.4136 0.4353; 0.5659 0.4144 0.6885; 0.6890 0.4181 0.9394; 0.6240 0.6444 0.1299; 0.6199 0.6487 0.3768; 0.6318 0.6477 0.6290; 0.6140 0.6472 0.8795; 0.5679 0.9100 0.1785; 0.6879 0.9134 0.4320; 0.5659 0.9132 0.6840; 0.6982 0.9131 0.9339; 0.8800 0.1030 0.1227; 0.8720 0.1006 0.3727; 0.8801 0.1008 0.6215; 0.8764 0.0982 0.8728; 0.8145 0.3363 0.1818; 0.9365 0.3349 0.4316; 0.8128 0.3368 0.6833; 0.9322 0.3471 0.9238; 0.8759 0.6018 0.1258; 0.8700 0.6011 0.3763; 0.8809 0.5973 0.6260; 0.8717 0.6385 0.8812; 0.8162 0.8381 0.1781; 0.9372 0.8331 0.4379; 0.8174 0.8358 0.6865"}}, "notes_on_the_results": {"doubts": ["The cell that is listed as tetragonal is so only on average. It has distorted with the cell's own period, and only 52% of the Hf and Zr that could have eight bonds keep them. An undistorted tetragonal phase would lie higher."]}, "run_times": ["one phase's search with PET-MAD, and its r²SCAN+rVV10 relaxations in our DFT code, 5 runs (95 atoms): 520 to 981 s each on 4 vCPUs (AMD EPYC).", "one phase's search with PET-MAD, and its r²SCAN+rVV10 relaxations in our DFT code, 5 runs (95 atoms): 533 to 1,106 s each on 8 vCPUs (AMD EPYC).", "tighter r²SCAN+rVV10 relaxations of the phases in our DFT code, 7 runs (95 atoms): 47 to 106 s each on 8 vCPUs (AMD EPYC, Intel Xeon).", "one phase's r²SCAN+rVV10 relaxations in our DFT code as a clamped film, with starts and steps from PET-MAD, 6 runs (95 atoms): 118 to 441 s each on 8 vCPUs (AMD EPYC, Intel Xeon).", "r²SCAN+rVV10 single points in our DFT code, with a search for lower electronic states and Bader charges (95 atoms): 7,111 s on 8 vCPUs (Intel Xeon).", "the phases, bands and saddle relaxed again in r²SCAN, in our DFT code, with steps from PET-MAD (95 atoms): 6,913 s on 8 vCPUs (Intel Xeon).", "tighter r²SCAN relaxations of the phases in our DFT code (95 atoms): 375 s on 8 vCPUs (AMD EPYC).", "r²SCAN single points in our DFT code, with a search for lower electronic states (95 atoms): 897 s on 8 vCPUs (AMD EPYC).", "the phases, bands and saddle relaxed again in PBEsol, in our DFT code, with steps from PET-MAD (95 atoms): 5,036 s on 8 vCPUs (Intel Xeon).", "tighter PBEsol relaxations of the phases in our DFT code (95 atoms): 637 s on 8 vCPUs (Intel Xeon).", "PBEsol single points in our DFT code, with a search for lower electronic states (95 atoms): 425 s on 8 vCPUs (Intel Xeon).", "the phases, bands and saddle relaxed again in LDA, in our DFT code, with steps from PET-MAD (95 atoms): 6,216 s on 8 vCPUs (Intel Xeon).", "tighter LDA relaxations of the phases in our DFT code (95 atoms): 235 s on 8 vCPUs (AMD EPYC).", "LDA single points in our DFT code, with a search for lower electronic states (95 atoms): 603 s on 8 vCPUs (Intel Xeon).", "HSE06 single points in our DFT code, with a search for lower electronic states (95 atoms): 5,593 s on 16 vCPUs (Intel Xeon)."]}